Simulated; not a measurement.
{"formula": "KNa2P", "space_group": "Pmmn", "property": "relaxed structure and formation energy", "method": {"name": "r²SCAN+rVV10", "program": "dft", "known_error": "On compounds with a large volume per atom in our tests, it missed measured formation enthalpies by 0.06 eV per atom and volumes by 1.7% on average. Its competing phases and elements may have used any of our builds. Put on one zero, their energies agreed within 0.13 meV per atom in nine of ten, but about one magnetic run in fifty ended in another state."}, "notes": ["A learned potential took the relaxation's first steps, and DFT finished it. No distortion of lower symmetry was looked for, except any that an order of spins or orbitals brings, so the crystal may be unstable against one.", "The hull is built from a list of measured and predicted phases of these elements, in the same method. Most of those were relaxed by a learned potential and then loosely by DFT, which in a few left the potential's cell as it was.", "The formation energy is relative to bcc K, bcc Na and black P (measured enthalpies usually start from red P or else from white P, which lies higher)."], "caution": "Some of these results are doubtful; see the notes after them.", "structure": {"origin_choice": 2, "cell": {"a": 4.912, "b": 6.455, "c": 6.925}, "sites": [["K", "2a", 0.25, 0.25, 0.0661], ["Na", "4e", 0.25, 0.023, 0.6186], ["P", "2b", 0.25, 0.75, 0.2835]], "relaxed_in": "r²SCAN+rVV10", "before_relaxation": {"source": "a calculated one from the Alexandria database", "space_group": "Pmmn", "origin_choice": 2, "cell": {"a": 4.935, "b": 6.468, "c": 7.173}, "sites": [["K", "2a", 0.25, 0.25, 0.06], ["Na", "4e", 0.25, 0.0212, 0.6148], ["P", "2b", 0.25, 0.75, 0.2841]]}}, "values": {"formation_energy_eV_per_atom": -0.414, "energy_above_hull_meV_per_atom": 27, "cohesive_energy_eV_per_atom": 2.1, "band_gap_eV": 0.73, "gap_is_direct": true, "least_direct_gap_eV": 0.73, "density_g_per_cm3": 1.76, "volume_Å3_per_atom": 27.45, "magnetic_order": "none", "dimensions_of_bonding": 3, "is_polar": false, "nearest_neighbours_Å": {"Na–P": 2.91, "K–Na": 3.43}, "neighbours": {"K": "8 Na (2 at 3.43, 4 at 3.73 and 2 at 4.10 Å), 4 P (2 at 3.45 and 2 at 3.56 Å) and 4 K at 4.16 Å", "Na": "3 P (1 at 2.91 and 2 at 2.94 Å), 4 Na (1 at 2.93, 2 at 2.97 and 1 at 3.52 Å) and 3 K (1 at 3.43 and 2 at 3.73 Å)", "P": "6 Na (2 at 2.91 and 4 at 2.94 Å) and 4 K (2 at 3.45 and 2 at 3.56 Å)"}, "lowest_mixture_of_other_formulas": [{"formula": "Na3P", "space_group": "P6_3/mmc", "share_of_atoms": 0.5, "formation_energy_eV_per_atom": -0.464, "structure_is_from": "the Materials Project"}, {"formula": "K2NaP", "space_group": "P6_3/mmc", "share_of_atoms": 0.5, "formation_energy_eV_per_atom": -0.418, "structure_is_by_analogy": true}], "energy_above_that_mixture_meV_per_atom": 27}, "notes_on_the_results": {"notes": ["Through its 3 P, Na shares edges with 3 Na, and corners with 9 Na (Na–P–Na 74 to 153°). That count leaves out K.", "Another structure of this formula, one built by analogy with a form of KNa₂Sb, in space group Fm-3m, lies 11 meV per atom below the crystal. That structure has a formation energy of −0.425 eV per atom and 22.9 Å³ per atom, and is listed with 4 atoms in its primitive cell. On its own mesh of k-points, that structure's gap is 1.6 eV in r²SCAN+rVV10.", "The relaxed crystal is itself among the listed phases, one from Alexandria.", "No moments survive from a start with parallel spins.", "The band gap is direct, at Γ.", "At its size, the gap in r²SCAN+rVV10 is typically 20 to 40% too narrow, by our tests, and can be under half the real one."]}, "run_times": {"relaxation_and_ground_state": ["The learned potential PET-MAD, first guess at the structure, which DFT may not use (8 atoms): 10 s on 4 vCPUs (Intel Xeon).", "r²SCAN+rVV10 single point, 2 runs (8 atoms): 6 s (180 k-points) and 9 s (48 k-points, spin-polarised) on 4 vCPUs (AMD EPYC).", "r²SCAN+rVV10 relaxation (8 atoms, 90 k-points, 5 steps): 5 s on 16 vCPUs (AMD EPYC).", "r²SCAN+rVV10 single point with band energies (8 atoms, 120 k-points, bands at 130 k-points): 9 s on 16 vCPUs (AMD EPYC).", "r²SCAN+rVV10 single point with band energies, 2 runs (8 atoms, 120 k-points): 6 s (bands at 23 k-points) and 7 s (bands at 8 k-points) on 4 vCPUs.", "Together these used 6.3 vCPU-minutes."]}}